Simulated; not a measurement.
{"formula": "W2MoSe6", "space_group": "P-6m2", "property": "phonon spectrum", "method": {"name": "harmonic phonons by finite displacements in r²SCAN+rVV10", "program": "Our DFT code for the forces and phonopy 4.13 for the interpolation, with our own scripts for the force constants and sums", "known_error": "In our tests of r²SCAN, 11 of 136 crystals with a measured structure had an imaginary mode, and in 7 crystals whose lowest mode was at 20i to 73i cm⁻¹, VASP's lay within 9 cm⁻¹ of it."}, "notes": ["The force constants are from frozen waves at 4 distinct wavevectors, on a superlattice that is at least 6 Å across.", "The LO–TO splitting is from Born charges and ε∞ found by perturbation theory in our DFT code with r²SCAN.", "The zone's boundary is listed only where a wave doubles the cell.", "The dispersion's lines are in the reciprocal axes of the conventional cell, and run from Γ up to the wave that doubles the primitive cell. A point with * is interpolated, which is least sure for the lowest branches, and can make a real mode imaginary. At ζ = 0 the longitudinal modes have their shift for that direction. On a superlattice under 10 Å across, a low mode with * can be off by half or more, as one was in our test of HfVGe.", "A negative frequency is an imaginary one.", "The values leave out spin–orbit coupling.", "The remaining notes are on the crystal's structure and ground state.", "The gap in r²SCAN+rVV10 is typically 20 to 30% too narrow, by our tests."], "caution": "Some of these results are doubtful; see the notes after them.", "structure": {"cell": {"a": 3.301, "c": 20.302}, "sites": [["W", "2g", 0, 0, 0.3232], ["Mo", "1c", "1/3", "2/3", 0], ["Se", "2g", 0, 0, 0.0817], ["Se", "2h", "1/3", "2/3", 0.2412], ["Se", "2h", "1/3", "2/3", 0.4052]], "relaxed_in": "r²SCAN+rVV10", "starting_structure": "a calculated one from the Alexandria database"}, "values": {"has_imaginary_modes": true, "most_imaginary_frequency_cm-1": -9, "most_imaginary_at": "A", "highest_frequency_cm-1": 355, "optical_frequencies_at_gamma_cm-1": [4, 4, 21, 21, 29, 36, 169, 169, 174, 174, 175, 175, 245, 248, 248, 248, 248, 252, 253, 287, 287, 309, 310, 355], "frequencies_at_zone_boundary_cm-1": {"A": [-9, -9, 11, 11, 17, 19, 20, 20, 38, 169, 169, 174, 174, 175, 175, 245, 248, 248, 248, 248, 252, 253, 287, 287, 309, 310, 355], "L": [99, 99, 111, 123, 124, 129, 131, 138, 163, 185, 193, 194, 206, 212, 215, 223, 231, 231, 241, 241, 259, 259, 265, 266, 282, 295, 298], "M": [99, 99, 111, 123, 125, 129, 131, 138, 163, 185, 193, 194, 205, 213, 215, 223, 231, 231, 241, 241, 259, 259, 265, 266, 282, 295, 298]}, "dispersion_cm-1": {"(ζ, 0, 0)": {"ζ = 0": [0, 0, 0, 4, 4, 21, 21, 29, 36, 169, 169, 175, 175, 175, 175, 245, 248, 248, 248, 249, 252, 253, 287, 289, 309, 310, 355], "ζ = 1/4*": [68, 69, 74, 78, 78, 85, 100, 101, 121, 177, 184, 184, 195, 202, 203, 226, 227, 228, 245, 245, 267, 268, 284, 284, 285, 299, 327], "ζ = 1/2": [99, 99, 111, 123, 125, 129, 131, 138, 163, 185, 193, 194, 205, 213, 215, 223, 231, 231, 241, 241, 259, 259, 265, 266, 282, 295, 298]}, "(ζ, ζ, 0)": {"ζ = 0": [0, 0, 0, 4, 4, 21, 21, 29, 36, 169, 169, 175, 175, 175, 175, 245, 248, 248, 248, 249, 252, 253, 287, 289, 309, 310, 355], "ζ = 1/3*": [125, 127, 127, 129, 138, 138, 143, 154, 163, 197, 201, 204, 204, 208, 210, 210, 213, 213, 245, 245, 253, 253, 266, 268, 280, 291, 297], "ζ = 1/2": [99, 99, 111, 123, 125, 129, 131, 138, 163, 185, 193, 194, 205, 213, 215, 223, 231, 231, 241, 241, 259, 259, 265, 266, 282, 295, 298]}, "(0, 0, ζ)": {"ζ = 0": [0, 0, 0, 4, 4, 21, 21, 29, 36, 169, 169, 175, 175, 175, 175, 245, 248, 248, 248, 248, 252, 253, 287, 287, 309, 310, 355], "ζ = 1/4*": [-7, -7, 9, 9, 9, 21, 21, 25, 37, 169, 169, 174, 174, 175, 175, 245, 248, 248, 248, 248, 252, 253, 287, 287, 309, 310, 355], "ζ = 1/2": [-9, -9, 11, 11, 17, 19, 20, 20, 38, 169, 169, 174, 174, 175, 175, 245, 248, 248, 248, 248, 252, 253, 287, 287, 309, 310, 355]}}, "density_of_states": {"bin_width_cm-1": 20, "percent_of_modes": [0, 1, 2, 3, 6, 8, 10, 2, 3, 10, 12, 8, 11, 10, 10, 2, 1, 0], "percent_imaginary": "<0.1"}, "mean_frequency_cm-1": null, "zero_point_energy_meV_per_atom": null, "vibrational_entropy_J_per_K_mol_atoms": null, "isochoric_heat_capacity_J_per_K_mol_atoms": null}, "ground_state": {"method": "r²SCAN+rVV10", "program": "our DFT code", "energy_above_hull_meV_per_atom": 11, "magnetic_order": "none"}, "notes_on_the_results": {"notes": ["There are imaginary modes at 1 of the 4 wavevectors that were calculated. The lowest calculated mode is 9i cm⁻¹ at A. It has 49% of its kinetic energy on Se and 43% on W, and moves the atoms mostly perpendicular to c. So the crystal would probably distort at 0 K, unless zero-point motion prevents it. Heat can make such a structure stable, which harmonic phonons can't show.", "The optical frequencies at Γ are without the shift of the longitudinal modes, which takes none above the highest.", "The sums over the modes don't count as values, since they need every mode to be real. With every imaginary mode taken as a real one of the same size, the sums over the zone give a mean frequency of 194 cm⁻¹, a zero-point energy of 36.2 meV per atom, and at 298 K an entropy of 30.0 and a heat capacity of 23.0 J/(K·mol of atoms).", "The remaining notes are on the crystal's structure and ground state.", "The crystal lies 11 meV per atom above another structure of this formula, one from our own calculations in space group Cmcm."]}, "run_times": {"this_property": ["Our DFT code, r²SCAN+rVV10 single point (9 atoms, 200 k-points): 22 s on 4 vCPUs (AMD EPYC).", "Our DFT code, r²SCAN+rVV10 single point, 33 runs: from 13 s (9 atoms, 200 k-points) to 35 s (18 atoms, 100 k-points) on 16 vCPUs (AMD EPYC), summing to 13 min.", "Our DFT code, r²SCAN DFPT permittivity and Born charges with their ground state (9 atoms, 200 k-points, further k-points of its own for the field's response): 32 s on 16 vCPUs (AMD EPYC).", "phonopy, phonon spectrum and thermal properties from given force constants (9 atoms): 2 s on 4 vCPUs (AMD EPYC).", "phonopy, phonon density of states from given force constants (9 atoms): 1 s on 4 vCPUs (AMD EPYC).", "phonopy, phonon dispersion from given force constants (9 atoms): 2 s on 4 vCPUs (AMD EPYC).", "Together these used 3.6 vCPU-hours."]}}